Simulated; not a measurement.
{"formula": "UO3", "space_group": "Pm-3m", "property": "point defect", "of": {"defect": "interstitial O"}, "method": {"name": "r²SCAN supercell at one k-point, searched from several starting structures in PBEsol, corrected for its size, and set against HSE06's band edges", "program": "VASP 6.6.1, with our DFT code for the band edges and the permittivity, and pydefect 0.10.1 for the correction"}, "notes": ["The remaining notes are on the crystal's structure and ground state.", "A real form can lie above another if it is made at high pressure or temperature. DFT can also misrank two forms, as r²SCAN puts rutile above anatase, and hcp Co above bcc.", "Where empty 5f levels set the gap, that in r²SCAN can be far narrower than a hybrid functional's, and we haven't tested it against measurement.", "With spin–orbit coupling a gap in r²SCAN is usually too narrow, so it needn't be nearer the real one than the gap without."], "caution": "Some of these results are doubtful; see the notes after them.", "structure": {"cell": {"a": 4.14}, "sites": [["U", "1a", 0, 0, 0], ["O", "3d", 0.5, 0, 0]], "relaxed_in": "r²SCAN", "starting_structure": "a measured one from the Crystallography Open Database"}, "values": {"host_band_gap_eV": 3.24, "stable_charges": [2, 1, 0, -2], "transition_levels": [{"charges": "+2/+1", "above_valence_band_eV": 0.29, "below_conduction_band_eV": 2.95}, {"charges": "+1/0", "above_valence_band_eV": 1.09, "below_conduction_band_eV": 2.15}, {"charges": "0/-2", "above_valence_band_eV": 2.35, "below_conduction_band_eV": 0.89}], "formation_energy_with_fermi_level_at_valence_band_top_eV": {"+2": 0.1, "+1": 0.39, "0": 1.48, "-1": 4.36, "-2": 6.18}, "formation_energy_with_fermi_level_in_mid_gap_eV": 1.48, "growth_for_these_energies": {"chemical_potentials_from_elements_at_0_K_eV": {"O": -0.81}, "in_equilibrium_with": ["solid U₃O₈"]}, "unpaired_electrons": {"+2": 0, "+1": 1, "0": 0, "-2": 0}, "capture_of_a_carrier": {"charge_before": 1, "captures": "electron", "zero_phonon_line_eV": 2.15, "relaxation_energy_eV": 0.97, "mean_phonon_energy_meV": 72, "huang_rhys_factor": null, "classical_barrier_to_nonradiative_capture_eV": 0.36, "emission_peak_if_radiative_eV": 1.18, "emission_width_at_300_K_eV": 0.66}}, "ground_state": {"method": "r²SCAN", "program": "our DFT code", "energy_above_hull_meV_per_atom": 19, "magnetic_order": "none"}, "notes_on_the_results": {"notes": ["The perfect crystal gains by a distortion that a defect or a carrier set off in another calculation, so it is probably unstable at 0 K, and these numbers are for the undistorted form.", "Charges from +2 to −2 were calculated, in a supercell of 48 atoms whose images lie 10.1 Å apart. There, at one mean-value k-point, away from Γ, VASP relaxed 17 defect structures with PBEsol, and then, with r²SCAN, the best at each charge that the defect held. A relaxation stops, often at its first step in the second functional, once it is predicted to gain under 4 meV more in the first or 8 meV in the second, and that gain is counted. One that runs out of steps may have up to 50 meV left. The size correction (after Kumagai and Oba) uses a static permittivity of 23.", "Aligned by the mean electrostatic potential, HSE06's valence-band top lies 0.70 eV below r²SCAN's, and its conduction-band bottom 0.68 eV above r²SCAN's, whose gap is 1.86 eV with the supercell's settings. These values leave out spin–orbit coupling, which narrows the ground state's gap by 0.84 eV. Unless it is said below, a deep level stays put while those edges move, so its depth changes by that edge's shift.", "The level (0/−2) takes more than one electron at once (negative U), and there the charge −1 lies 0.53 eV higher.", "At a charge of −2, it has 1 U at 1.85 Å, and one O atom has moved 0.8 Å away from it. At a charge of 0, it has 1 O at 1.46 Å, and one O atom has moved 0.7 Å away from it. At a charge of +1, with one unpaired electron and 91% of the atoms' spin on two O, it has 1 O at 1.34 Å, and one O atom has moved 0.9 Å off its site. At a charge of +2, it has 2 O at 1.44 Å.", "By these energies the crystal can't form from O₂ at 1000 K and 1 bar (−1.10 eV for O), so the growth that needs the least of that gas is taken, whether or not it is the best. From its element at 0 K, whatever else that would form, it costs 0.81 eV less.", "At a charge of +1 the defect can capture an electron from the conduction-band bottom, which frees 2.15 eV. The atoms then move, by 4.9 amu^½ Å in mass-weighted distance, and give 0.97 eV to phonons, so the emission peaks at 1.18 eV. Of that relaxation, 0.25 eV is the correction for the cell's size, mostly for the ions' polarisation beyond it. The motion and its forces are only those within the cell. By the forces that set off that motion, the phonons' mean energy is 72 meV, and so the Huang–Rhys factor is 13. That makes the band 0.62 eV wide at half its height in the cold, and 0.66 eV at 300 K. The two states' parabolas cross 0.36 eV up, which is the classical barrier to capture without light. Any error in HSE06's gap passes into these energies. Stiff modes rule the phonons' mean energy, and far softer ones the atoms' motion, so that Huang–Rhys factor can't be trusted. The electron is taken from its band's edge, though by this method it first traps itself in this crystal, by 0.55 eV, which would lower the zero-phonon line by as much. In our tests in GaN, this method's emission peaks were 0.15 to 0.9 eV too low.", "Much of the conduction-band bottom lies on U, whose 5f levels r²SCAN misplaces, so the defect's levels are less sure than usual. That near the valence-band top, and at so high a charge, (+2/+1) may not lie in the gap at all, given the error of the correction for the cell's size. Not every starting structure settled in the search for a distortion that traps a hole at a charge of −2, so a lower state at a charge of −1 may have been missed.", "These further numbers aren't settled. At a charge of −1 the search for a trapped hole found one that is bound by 1.41 eV, but without the hole that structure relaxes in PBEsol to 0.20 eV below the counted one at −2. The distortion that traps the hole costs 0.81 eV, so that its light would peak at 1.02 eV.", "With the Fermi level less than 0.15 eV below the conduction-band bottom its energy is below zero, so it would form until it had pushed the Fermi level back.", "The level (+2/+1) lies inside r²SCAN's own valence band, and would leave the gap if it moved with that edge to HSE06's. Each charge's spin was chosen at a k-point that splits degenerate levels, and in PBEsol unless another came close there, so a higher one may be the true one. Only the nearest neighbours are listed, so longer bonds may be left out. HSE06 often makes so wide a gap too narrow, by a few tenths of an eV or, in the widest, by over 2 eV, so levels may lie further from one edge or both than is given, and one just inside the true gap may be missed. The edges' error also passes into the formation energies of charged states, and of those with a shallow or localised carrier.", "The remaining notes are on the crystal's structure and ground state.", "The crystal lies 19 meV per atom above another structure of this formula, one from our own calculations in space group I4/mmm."], "on_the_method": {"known_error": "This sort of defect wasn't checked systematically, but donors' levels deeper than 0.1 eV were 0.4 eV from measured ones on average, and anion vacancies' 0.6 eV; formation energies were 0.5 eV off for Schottky and Frenkel pairs, nearly all in halides, and a like calculation of neutral oxygen vacancies was 0.8 eV off."}}, "run_times": {"this_property": ["Our DFT code, r²SCAN single point (4 atoms, 128 k-points): 2 s on 4 vCPUs (AMD EPYC).", "Our DFT code, HSE06 single point (4 atoms, 128 k-points): 5 s on 16 vCPUs (Intel Xeon).", "Our DFT code, r²SCAN single point with band energies (4 atoms, 256 k-points, bands at 4 k-points): 6 s on 4 vCPUs (Intel Xeon).", "Our DFT code, r²SCAN DFPT Γ-point phonons, permittivity and Born charges with their ground state (4 atoms, 256 k-points, 256-point k-mesh for the field's response in a reduced basis, 800-point k-mesh for the sum of the electric susceptibility): 91 s on 4 vCPUs (Intel Xeon).", "pydefect, finite-size charge corrections, 22 runs: 2 to 4 s each on 4 vCPUs, summing to 47 s.", "Its runs, timed or not, include those on the perfect crystal, and any on an element, but not those behind its hull of competing phases."]}}